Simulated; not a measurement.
{"formula": "C24H12B2N4S4", "space_group": "P-1", "property": "effective masses", "method": {"name": "r²SCAN+rVV10 without spin–orbit coupling or phonons, as the bare bands' conductivity masses, averaged over each edge's carriers at 300 K", "program": "The DFT code and BoltzTraP2 26.3.1", "known_error": "We have no test on crystals of molecules, whose masses depend strongly on the functional, and whose real carriers often hop as small polarons."}, "notes": ["A carrier's mass is the harmonic mean over directions.", "The distance to the next band is the least at one k-point, among the states within 0.1 eV of the edge.", "Values are capped at 50 mₑ. A heavier mass is only rough, and the interpolation's noise can make it far too light.", "Coordinates of k are in the reciprocal axes of the conventional cell."], "caution": "Some of these results are doubtful; see the notes after them.", "structure": {"cell": {"a": 7.808, "b": 8.354, "c": 9.508, "alpha": 70.18, "beta": 72.29, "gamma": 87.41}, "sites": [["C", "2i", 0.021, 0.3597, 0.1622], ["C", "2i", 0.0531, 0.5481, 0.609], ["C", "2i", 0.1052, 0.5937, 0.7185], ["C", "2i", 0.109, 0.9106, 0.2242], ["C", "2i", 0.1322, 0.4505, 0.3865], ["C", "2i", 0.1316, 0.8353, 0.1111], ["C", "2i", 0.1832, 0.4977, 0.4913], ["C", "2i", 0.2519, 0.9202, 0.2811], ["C", "2i", 0.2858, 0.5926, 0.7198], ["C", "2i", 0.2966, 0.7714, 0.0529], ["C", "2i", 0.4173, 0.8548, 0.2231], ["C", "2i", 0.4402, 0.7816, 0.1073], ["H", "2i", -0.0179, 0.962, 0.2683], ["H", "2i", 0.0205, 0.8269, 0.0673], ["H", "2i", 0.2321, 0.4122, 0.2987], ["H", "2i", 0.3235, 0.4964, 0.4868], ["H", "2i", 0.3142, 0.7139, 0.9633], ["H", "2i", 0.4315, 0.2663, 0.9387], ["B", "2i", 0.4619, 0.9739, 0.4372], ["N", "2i", 0.1237, 0.3228, 0.0629], ["N", "2i", 0.4335, 0.5941, 0.7214], ["S", "2i", 0.2391, 0.0131, 0.4229], ["S", "2i", 0.4133, 0.1301, 0.6956]], "relaxed_in": "r²SCAN+rVV10", "starting_structure": "a measured one from the Crystallography Open Database"}, "values": {"electron_mass_mₑ": 2.2, "electron_masses_by_direction_mₑ": {"at 7° from c": 0.84, "at 15° from [11−1]": 7.7, "at 4° from [1−10]": "over 50"}, "electron_density_of_states_mass_mₑ": 5.2, "effective_density_of_conduction_states_at_300_K_per_cm3": 3e+20, "conduction_bottom_at": "near k = (0.28, 0.25, 0.51)", "distance_to_the_next_conduction_band_eV": 2.11, "hole_mass_mₑ": 2.7, "hole_masses_by_direction_mₑ": {"at 9° from c": 1.1, "at 21° from [11−1]": 9.0, "at 14° from [1−10]": 26}, "hole_density_of_states_mass_mₑ": 5.3, "effective_density_of_valence_states_at_300_K_per_cm3": 3.1e+20, "valence_top_at": "zone-boundary point k = (0, 0.5, 0.5)", "distance_to_the_next_valence_band_eV": 0.19}, "ground_state": {"method": "r²SCAN+rVV10", "program": "dft", "energy_above_hull_meV_per_atom": 362, "magnetic_order": "none"}, "notes_on_the_results": {"notes": ["Electrons, whose edge lies at a point near k = (0.28, 0.25, 0.51): 0.84 mₑ at 7° from c, 7.66 at 15° from [11−1] and 76 at 4° from [1−10], with a harmonic mean of 2.24. Their density-of-states mass, with all bands and valleys, is 5.25 mₑ. At the edge's own wavevector, the next band lies 2.19 eV higher. Among the states within 0.1 eV of the edge, that vertical distance falls to about 2.11 eV.", "The gap of these bands, 0.72 eV, is well under HSE06's with spin–orbit coupling, 1.21, so their edges may be other states than the real ones, or have other shapes.", "The remaining notes are on the crystal's structure and ground state.", "In our tests on crystals of molecules, so narrow a gap in r²SCAN+rVV10 was typically 25 to 40% narrower than HSE06's, which may itself be too narrow."]}, "run_times": {"this_property": ["r²SCAN+rVV10 single point with band energies, 6 runs (46 atoms, 45 k-points): from 12 s (bands at 2 k-points) to 47 s (bands at 320 k-points) on 16 vCPUs (AMD EPYC), summing to 3.3 min.", "BoltzTraP2, band interpolation and Boltzmann transport (46 atoms, 4 bands, 581 irreducible k-points): 7 s on 4 vCPUs (AMD EPYC).", "Together these used 53 vCPU-minutes."]}}